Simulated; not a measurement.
{"formula": "PbTi2O6", "space_group": "C2/m", "property": "orbital make-up of the electronic states", "method": {"name": "r²SCAN, with Löwdin's projections of the states", "program": "our DFT code", "known_error": "In our tests on 61 crystals, our DFT code and VASP agreed within 0.05 eV on a centre and 1 point on a share nine times in ten, but another choice of orbitals often changes a share by 10 to 60% of itself, and typically moves a centre by 0.1 eV, or by 0.3 for an early metal's d and 0.7 for a metal's p."}, "notes": ["Our DFT code projects the states on free atoms' orbitals, made orthogonal by Löwdin's method, and our own script averages over energy, so counts and shares are approximate.", "A shell's centre is the mean energy of the middle 80% of its filled states, over all its element's atoms, and its marks are the means around their 10% and 90% points. Its count includes its share of the bonds, so a formally empty shell has one too.", "What a shell has below the lowest energy that is counted, as in the 2s bands of N, O and F, is left out, so its count can be short.", "Energies are from the valence-band top, and states are counted down to −12 eV, or −17 for Pb 6s. A shell may have gaps between its marks, so its centre is a mean and needn't be a level. Weight in a distant band can pull a mark far out, and the centre too.", "The shares of the highest filled and the lowest empty state are means over any states that are degenerate with them. Those within 0.3 eV can differ, since a flatter band nearby can outweigh that state.", "The rest of the states lies in shells that aren't named, such as most elements' outer s, or in no orbital, as between the atoms. Most metals' empty p shells aren't projected on, so their neighbours' counts and shares take in part of that weight.", "These states are calculated without spin–orbit coupling, which would split Pb 6p.", "The remaining notes are on the crystal's structure and ground state.", "The gap in r²SCAN is typically 20 to 30% too narrow, by our tests."], "structure": {"cell": {"a": 9.827, "b": 3.657, "c": 6.711, "beta": 115.84}, "sites": [["Pb", "2a", 0, 0, 0], ["Ti", "4i", 0.177, 0, 0.6155], ["O", "4i", 0.0156, 0, 0.6932], ["O", "4i", 0.2899, 0, 0.4145], ["O", "4i", 0.3484, 0, 0.8946]], "relaxed_in": "r²SCAN", "starting_structure": "a calculated one, made by putting other elements into a structure from the Materials Project or the Crystallography Open Database and relaxing it with the learned potential PET-OMat"}, "values": {"filled_shells": {"Pb 6s": {"electrons_per_atom": 1.0, "centre_eV": -6.78, "lower_mark_eV": -7.4, "upper_mark_eV": -4.7}, "Pb 6p": {"electrons_per_atom": 0.8, "centre_eV": -3.36, "lower_mark_eV": -4.4, "upper_mark_eV": -1.4}, "Ti 3d": {"electrons_per_atom": 1.9, "centre_eV": -2.89, "lower_mark_eV": -4.4, "upper_mark_eV": -1.0}, "O 2p": {"electrons_per_atom": 4.9, "centre_eV": -2.02, "lower_mark_eV": -4.2, "upper_mark_eV": -0.4}}, "shares_within_0.3_eV_of_the_valence_band_top_percent": {"O 2p": 96, "Ti 3d": 2, "the rest": 2}, "shares_within_0.3_eV_of_the_conduction_band_bottom_percent": {"Pb 6s": 37, "O 2p": 31, "Ti 3d": 22, "the rest": 10}, "shares_of_the_highest_filled_state_percent": {"O 2p": 95, "Ti 3d": 2, "the rest": 2}, "shares_of_the_lowest_empty_state_percent": {"Pb 6s": 39, "Ti 3d": 27, "O 2p": 27, "the rest": 7}}, "ground_state": {"method": "r²SCAN", "program": "our DFT code", "energy_above_hull_meV_per_atom": 17, "magnetic_order": "none"}, "run_times": {"this_property": ["Our DFT code, r²SCAN single point with density of states (9 atoms, 8×8×8 k-mesh, 17×17×17 k-mesh for the density of states): 29 s on 16 vCPUs (AMD EPYC)."]}}